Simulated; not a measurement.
{"formula": "Cs2Cu2TiS4", "space_group": "P4_2/mcm", "property": "band gap under pressure", "method": {"name": "r²SCAN+rVV10, from cells of slightly less and more volume with the shape and atoms relaxed, at 0 K", "program": "dft", "known_error": "In our tests of r²SCAN on nine mostly stiff crystals without moments, the gap's dE/d ln V was on average 1.0 eV from the measured one and its dE/dP 7 meV per GPa, though a soft crystal's error per GPa can be many times that."}, "notes": ["The remaining notes are on the crystal's structure and ground state.", "r²SCAN+rVV10 puts Cu's and Ag's filled d levels too high, so such a compound's gap is typically 0.6 to 1.1 eV too narrow, and can close."], "caution": "Some of these results are doubtful; see the notes after them.", "structure": {"cell": {"a": 5.616, "c": 13.784}, "sites": [["Cs", "4i", 0.2608, 0.2608, 0], ["Cu", "4e", 0, 0.5, 0.25], ["Ti", "2b", 0, 0, 0.25], ["S", "8o", 0.2388, 0.2388, 0.3408]], "relaxed_in": "r²SCAN+rVV10", "starting_structure": "a calculated one from the Open Quantum Materials Database"}, "values": {"gap_slope_with_pressure_meV_per_GPa": -6.8, "gap_slope_with_log_volume_eV": 0.27, "least_direct_gap_slope_with_log_volume_eV": 1.23, "hydrostatic_bulk_modulus_GPa": 39.4}, "ground_state": {"method": "r²SCAN+rVV10", "program": "dft", "energy_above_hull_meV_per_atom": 0, "band_gap_eV": 1.74, "magnetic_order": "none"}, "notes_on_the_results": {"notes": ["With 2% less and more volume (steps of 0.02 in ln V), and the shape and atoms relaxed, the pressure changes by +0.82 and −0.75 GPa, which is a bulk modulus of 39.4 GPa. Each 1% of volume changes a by 0.29% and c by 0.43%.", "The r²SCAN+rVV10 gap changes by −6 meV when squeezed and by +5 meV when stretched, so dE/d ln V is 0.27 eV and dE/dP is −6.8 meV per GPa.", "The least direct gap changes by −26 meV when squeezed and by +23 meV when stretched, so its dE/d ln V is 1.23 eV and its dE/dP is −31.2 meV per GPa.", "A slope of under 1 eV in the volume is within the method's error, so even its sign is unsure."]}, "run_times": {"this_property": ["r²SCAN+rVV10 relaxation in a fixed cell, 5 runs (18 atoms, 100 k-points): from 11 s (1 step) to 45 s (3 steps) on 16 vCPUs, summing to 2.0 min.", "r²SCAN+rVV10 single point with band energies, 3 runs (18 atoms, 32 k-points): from 11 s (bands at 47 k-points) to 16 s (bands at 16 k-points) on 16 vCPUs (Intel Xeon), summing to 40 s.", "Together these used 43 vCPU-minutes."]}}